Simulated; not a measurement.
{"material": "amorphous B₀.₉Ga₀.₁O₁.₅ on GaN", "family": "amorphous insulators on GaN and silicon carbide", "design": {"channel": "GaN", "host": "B", "guest": "Ga", "share": 0.1, "nitrogen": 0}, "what": "one periodic stack of amorphous B₀.₉Ga₀.₁O₁.₅ and GaN(0001), with two interfaces", "formula": "Ga125B49H18N120O90", "method": "Quenched from the melt with the learned potential PET-MAD, and partly relaxed in r²SCAN with the channel's inner planes held. The barriers use this stack's line-up, HSE06 edges for the channel, and dielectric-dependent PBE0 edges for the vibrating glass. The channel is two mirrored halves, whose backs are capped with hydrogen and face each other across a gap.", "check_against_measurements": {"summary": "Barriers for holes were compared with 18 photoemission values from three groups, mostly of simple oxides on GaN. A change of insulator within one group's values was 0.63 eV off, against 1.03 eV for predicting no change, but among the metal oxides alone it was hardly better than predicting no change. Barriers for electrons failed the same check (1.6 eV off, no better than no change), and oxynitrides, the interface's own dipole and the other properties are unchecked.", "properties": {"barrier for holes": {"bar": "missed, with an error in a change of 0.63 eV, where 0.5 was allowed and predicting no change gives 1.03", "least_change_taken_as_resolved": "0.65 eV"}}, "failed": {"barrier for electrons": "an error in a change of 1.63 eV, against a bar of 0.50 and 1.60 for predicting no change"}}, "known_limit": "Against 12 measured cases on GaN and SiC, ten of this method's conduction edges were within about 0.8 eV, as often high as low. MgO's was about 3 eV too low, and that of an oxide of Al and Ti 1.5 eV too high. So a change in the barrier for electrons between insulators was no better than predicting none.", "caveats": ["By our own rule, a cell is partly crystallised if its cations' strongest Bragg peak is over half a perfect crystal's. Glassy ones have 0.15 to 0.4 of it, and some lie between.", "The hybrid's gaps of these glasses can miss those of real films by about 2 eV either way. Silica's is 9.9 eV against a measured 8.9 (Afanas'ev and Stesmans, 2000), and MgO's barriers on GaN are 2.3 eV for holes and 0.1 for electrons, against a measured 1.2 and 2.8 (Supardan and colleagues, 2019)."], "quench_ps": 13.8, "partly_crystallised": false, "strongest_bragg_peak_of_the_cations": 0.28, "barriers_ev": {"electrons": 4.139, "holes": 2.163}, "r2scan_gap_at_one_k_point_ev": 2.199, "largest_force_left_ev_angstrom": 1.117, "structure_from_learned_potential": {"lattice_angstrom": [[9.567, 5.524, 0.0], [-9.567, 5.524, 0.0], [0.0, 0.0, 49.431]], "sites_fractional": [["Ga", 0.9948, 0.4975, 0.5651], ["Ga", 0.1673, 0.8355, 0.5682], ["Ga", 0.0061, 0.0056, 0.5686], ["Ga", 0.1647, 0.3429, 0.568], ["Ga", 0.3361, 0.6716, 0.5636], ["Ga", 0.3278, 0.1662, 0.5673], ["Ga", 0.5077, 0.5043, 0.5671], ["Ga", 0.6661, 0.84, 0.5663], ["Ga", 0.4997, 0.0041, 0.5641], ["Ga", 0.6564, 0.3234, 0.569], ["Ga", 0.8312, 0.6649, 0.5706], ["Ga", 0.8306, 0.1644, 0.5672], ["N", 0.1648, 0.6652, 0.5537], ["N", 0.3307, 0.9996, 0.5541], ["N", 0.1659, 0.177, 0.5545], ["N", 0.3387, 0.5035, 0.555], ["N", 0.5025, 0.8386, 0.5524], ["N", 0.4963, 0.3314, 0.5548], ["N", 0.6731, 0.6768, 0.5546], ["N", 0.8366, 0.0006, 0.555], ["N", 0.6679, 0.1672, 0.5534], ["N", 0.8239, 0.4943, 0.5558], ["N", 0.9995, 0.8347, 0.5556], ["N", 0.9946, 0.3318, 0.5542], ["Ga", 0.1661, 0.6671, 0.5144], ["Ga", 0.332, 0.9995, 0.5147], ["Ga", 0.1663, 0.168, 0.5153], ["Ga", 0.3343, 0.4993, 0.515], ["Ga", 0.5013, 0.8344, 0.5136], ["Ga", 0.4996, 0.3326, 0.5153], ["Ga", 0.6686, 0.6685, 0.5152], ["Ga", 0.8344, 0.0, 0.5153], ["Ga", 0.6677, 0.1677, 0.5145], ["Ga", 0.8309, 0.4992, 0.5157], ["Ga", 0.9994, 0.8334, 0.516], ["Ga", 0.9993, 0.3326, 0.5147], ["N", 0.0, 0.5, 0.5021], ["N", 0.1667, 0.8333, 0.5021], ["N", 0.0, 0.0, 0.5021], ["N", 0.1667, 0.3333, 0.5021], ["N", 0.3333, 0.6667, 0.5021], ["N", 0.3333, 0.1667, 0.5021], ["N", 0.5, 0.5, 0.5021], ["N", 0.6667, 0.8333, 0.5021], ["N", 0.5, 0.0, 0.5021], ["N", 0.6667, 0.3333, 0.5021], ["N", 0.8333, 0.6667, 0.5021], ["N", 0.8333, 0.1667, 0.5021], ["Ga", 0.0, 0.5, 0.4625], ["Ga", 0.1667, 0.8333, 0.4625], ["Ga", 0.0, 0.0, 0.4625], ["Ga", 0.1667, 0.3333, 0.4625], ["Ga", 0.3333, 0.6667, 0.4625], ["Ga", 0.3333, 0.1667, 0.4625], ["Ga", 0.5, 0.5, 0.4625], ["Ga", 0.6667, 0.8333, 0.4625], ["Ga", 0.5, 0.0, 0.4625], ["Ga", 0.6667, 0.3333, 0.4625], ["Ga", 0.8333, 0.6667, 0.4625], ["Ga", 0.8333, 0.1667, 0.4625], ["N", 0.1667, 0.6667, 0.4496], ["N", 0.3333, 1.0, 0.4496], ["N", 0.1667, 0.1667, 0.4496], ["N", 0.3333, 0.5, 0.4496], ["N", 0.5, 0.8333, 0.4496], ["N", 0.5, 0.3333, 0.4496], ["N", 0.6667, 0.6667, 0.4496], ["N", 0.8333, 1.0, 0.4496], ["N", 0.6667, 0.1667, 0.4496], ["N", 0.8333, 0.5, 0.4496], ["N", 0.0, 0.8333, 0.4496], ["N", 1.0, 0.3333, 0.4496], ["Ga", 0.1667, 0.6667, 0.41], ["Ga", 0.3333, 1.0, 0.41], ["Ga", 0.1667, 0.1667, 0.41], ["Ga", 0.3333, 0.5, 0.41], ["Ga", 0.5, 0.8333, 0.41], ["Ga", 0.5, 0.3333, 0.41], ["Ga", 0.6667, 0.6667, 0.41], ["Ga", 0.8333, 1.0, 0.41], ["Ga", 0.6667, 0.1667, 0.41], ["Ga", 0.8333, 0.5, 0.41], ["Ga", 0.0, 0.8333, 0.41], ["Ga", 1.0, 0.3333, 0.41], ["N", 0.0, 0.5, 0.397], ["N", 0.1667, 0.8333, 0.397], ["N", 0.0, 0.0, 0.397], ["N", 0.1667, 0.3333, 0.397], ["N", 0.3333, 0.6667, 0.397], ["N", 0.3333, 0.1667, 0.397], ["N", 0.5, 0.5, 0.397], ["N", 0.6667, 0.8333, 0.397], ["N", 0.5, 0.0, 0.397], ["N", 0.6667, 0.3333, 0.397], ["N", 0.8333, 0.6667, 0.397], ["N", 0.8333, 0.1667, 0.397], ["Ga", 0.0, 0.5, 0.3574], ["Ga", 0.1667, 0.8333, 0.3574], ["Ga", 0.0, 0.0, 0.3574], ["Ga", 0.1667, 0.3333, 0.3574], ["Ga", 0.3333, 0.6667, 0.3574], ["Ga", 0.3333, 0.1667, 0.3574], ["Ga", 0.5, 0.5, 0.3574], ["Ga", 0.6667, 0.8333, 0.3574], ["Ga", 0.5, 0.0, 0.3574], ["Ga", 0.6667, 0.3333, 0.3574], ["Ga", 0.8333, 0.6667, 0.3574], ["Ga", 0.8333, 0.1667, 0.3574], ["N", 0.1667, 0.6667, 0.3445], ["N", 0.3333, 1.0, 0.3445], ["N", 0.1667, 0.1667, 0.3445], ["N", 0.3333, 0.5, 0.3445], ["N", 0.5, 0.8333, 0.3445], ["N", 0.5, 0.3333, 0.3445], ["N", 0.6667, 0.6667, 0.3445], ["N", 0.8333, 1.0, 0.3445], ["N", 0.6667, 0.1667, 0.3445], ["N", 0.8333, 0.5, 0.3445], ["N", 0.0, 0.8333, 0.3445], ["N", 1.0, 0.3333, 0.3445], ["H", 0.3333, 1.0, 0.3239], ["H", 0.1667, 0.1667, 0.3239], ["H", 0.3333, 0.5, 0.3239], ["H", 0.5, 0.8333, 0.3239], ["H", 0.6667, 0.6667, 0.3239], ["H", 0.6667, 0.1667, 0.3239], ["H", 0.8333, 0.5, 0.3239], ["H", 0.0, 0.8333, 0.3239], ["H", 1.0, 0.3333, 0.3239], ["Ga", 0.9998, 0.4923, 0.9977], ["Ga", 0.1682, 0.8364, 0.9976], ["Ga", 0.0014, 0.0, 0.0066], ["Ga", 0.1683, 0.336, 0.0036], ["Ga", 0.336, 0.6698, 0.006], ["Ga", 0.3406, 0.1691, 0.9996], ["Ga", 0.4939, 0.4972, 0.0003], ["Ga", 0.6749, 0.8352, 0.0001], ["Ga", 0.4993, 0.0002, 0.9987], ["Ga", 0.6627, 0.3347, 0.9978], ["Ga", 0.8299, 0.6664, 0.999], ["Ga", 0.8432, 0.173, 0.9998], ["N", 0.1652, 0.6669, 0.0111], ["N", 0.3327, 0.9985, 0.0128], ["N", 0.1704, 0.1671, 0.0128], ["N", 0.3327, 0.503, 0.0156], ["N", 0.5073, 0.8353, 0.0128], ["N", 0.5007, 0.3366, 0.0141], ["N", 0.6626, 0.6647, 0.0129], ["N", 0.8352, 0.0029, 0.014], ["N", 0.6698, 0.1673, 0.0106], ["N", 0.8353, 0.5007, 0.0106], ["N", 0.9988, 0.8314, 0.0132], ["N", 0.0016, 0.3336, 0.0152], ["Ga", 0.1643, 0.6663, 0.0522], ["Ga", 0.333, 0.9996, 0.052], ["Ga", 0.1691, 0.1677, 0.0533], ["Ga", 0.3342, 0.5, 0.0543], ["Ga", 0.5025, 0.8352, 0.053], ["Ga", 0.5007, 0.334, 0.0527], ["Ga", 0.6659, 0.666, 0.0523], ["Ga", 0.8323, 0.0008, 0.0535], ["Ga", 0.667, 0.1674, 0.0514], ["Ga", 0.8331, 0.4995, 0.0511], ["Ga", 0.9997, 0.8311, 0.0529], ["Ga", 0.9995, 0.3336, 0.0534], ["N", 0.0, 0.5, 0.0655], ["N", 0.1667, 0.8333, 0.0655], ["N", 0.0, 0.0, 0.0655], ["N", 0.1667, 0.3333, 0.0655], ["N", 0.3333, 0.6667, 0.0655], ["N", 0.3333, 0.1667, 0.0655], ["N", 0.5, 0.5, 0.0655], ["N", 0.6667, 0.8333, 0.0655], ["N", 0.5, 0.0, 0.0655], ["N", 0.6667, 0.3333, 0.0655], ["N", 0.8333, 0.6667, 0.0655], ["N", 0.8333, 0.1667, 0.0655], ["Ga", 0.0, 0.5, 0.1051], ["Ga", 0.1667, 0.8333, 0.1051], ["Ga", 0.0, 0.0, 0.1051], ["Ga", 0.1667, 0.3333, 0.1051], ["Ga", 0.3333, 0.6667, 0.1051], ["Ga", 0.3333, 0.1667, 0.1051], ["Ga", 0.5, 0.5, 0.1051], ["Ga", 0.6667, 0.8333, 0.1051], ["Ga", 0.5, 0.0, 0.1051], ["Ga", 0.6667, 0.3333, 0.1051], ["Ga", 0.8333, 0.6667, 0.1051], ["Ga", 0.8333, 0.1667, 0.1051], ["N", 0.1667, 0.6667, 0.118], ["N", 0.3333, 1.0, 0.118], ["N", 0.1667, 0.1667, 0.118], ["N", 0.3333, 0.5, 0.118], ["N", 0.5, 0.8333, 0.118], ["N", 0.5, 0.3333, 0.118], ["N", 0.6667, 0.6667, 0.118], ["N", 0.8333, 1.0, 0.118], ["N", 0.6667, 0.1667, 0.118], ["N", 0.8333, 0.5, 0.118], ["N", 0.0, 0.8333, 0.118], ["N", 1.0, 0.3333, 0.118], ["Ga", 0.1667, 0.6667, 0.1576], ["Ga", 0.3333, 1.0, 0.1576], ["Ga", 0.1667, 0.1667, 0.1576], ["Ga", 0.3333, 0.5, 0.1576], ["Ga", 0.5, 0.8333, 0.1576], ["Ga", 0.5, 0.3333, 0.1576], ["Ga", 0.6667, 0.6667, 0.1576], ["Ga", 0.8333, 1.0, 0.1576], ["Ga", 0.6667, 0.1667, 0.1576], ["Ga", 0.8333, 0.5, 0.1576], ["Ga", 0.0, 0.8333, 0.1576], ["Ga", 1.0, 0.3333, 0.1576], ["N", 0.0, 0.5, 0.1706], ["N", 0.1667, 0.8333, 0.1706], ["N", 0.0, 0.0, 0.1706], ["N", 0.1667, 0.3333, 0.1706], ["N", 0.3333, 0.6667, 0.1706], ["N", 0.3333, 0.1667, 0.1706], ["N", 0.5, 0.5, 0.1706], ["N", 0.6667, 0.8333, 0.1706], ["N", 0.5, 0.0, 0.1706], ["N", 0.6667, 0.3333, 0.1706], ["N", 0.8333, 0.6667, 0.1706], ["N", 0.8333, 0.1667, 0.1706], ["Ga", 0.0, 0.5, 0.2102], ["Ga", 0.1667, 0.8333, 0.2102], ["Ga", 0.0, 0.0, 0.2102], ["Ga", 0.1667, 0.3333, 0.2102], ["Ga", 0.3333, 0.6667, 0.2102], ["Ga", 0.3333, 0.1667, 0.2102], ["Ga", 0.5, 0.5, 0.2102], ["Ga", 0.6667, 0.8333, 0.2102], ["Ga", 0.5, 0.0, 0.2102], ["Ga", 0.6667, 0.3333, 0.2102], ["Ga", 0.8333, 0.6667, 0.2102], ["Ga", 0.8333, 0.1667, 0.2102], ["N", 0.1667, 0.6667, 0.2231], ["N", 0.3333, 1.0, 0.2231], ["N", 0.1667, 0.1667, 0.2231], ["N", 0.3333, 0.5, 0.2231], ["N", 0.5, 0.8333, 0.2231], ["N", 0.5, 0.3333, 0.2231], ["N", 0.6667, 0.6667, 0.2231], ["N", 0.8333, 1.0, 0.2231], ["N", 0.6667, 0.1667, 0.2231], ["N", 0.8333, 0.5, 0.2231], ["N", 0.0, 0.8333, 0.2231], ["N", 1.0, 0.3333, 0.2231], ["H", 0.3333, 1.0, 0.2437], ["H", 0.1667, 0.1667, 0.2437], ["H", 0.3333, 0.5, 0.2437], ["H", 0.5, 0.8333, 0.2437], ["H", 0.6667, 0.6667, 0.2437], ["H", 0.6667, 0.1667, 0.2437], ["H", 0.8333, 0.5, 0.2437], ["H", 0.0, 0.8333, 0.2437], ["H", 1.0, 0.3333, 0.2437], ["O", 0.111, 0.7106, 0.7739], ["O", 0.8075, 0.1569, 0.8704], ["O", 0.2926, 0.1721, 0.6983], ["B", 0.1511, 0.4495, 0.7773], ["B", 0.7459, 0.6514, 0.6508], ["O", 0.3143, 0.5798, 0.941], ["Ga", 0.9579, 0.1366, 0.8722], ["O", 0.5025, 0.9988, 0.6032], ["O", 0.2681, 0.5893, 0.7048], ["B", 0.2499, 0.8316, 0.873], ["O", 0.1578, 0.4133, 0.602], ["O", 0.1486, 0.7831, 0.6044], ["O", 0.5753, 0.978, 0.6798], ["O", 0.171, 0.71, 0.7285], ["O", 0.0457, 0.3219, 0.9263], ["O", 0.102, 0.9116, 0.7828], ["O", 0.273, 0.3373, 0.9226], ["B", 0.132, 0.5052, 0.6138], ["B", 0.7914, 0.2144, 0.8474], ["Ga", 0.8021, 0.0465, 0.9396], ["B", 0.8655, 0.0349, 0.7709], ["B", 0.5064, 0.8729, 0.6126], ["O", 0.0407, 0.4073, 0.7944], ["O", 0.3664, 0.1851, 0.9636], ["O", 0.0286, 0.0824, 0.8457], ["O", 0.6853, 0.2409, 0.8438], ["B", 0.3327, 0.6883, 0.8508], ["O", 0.7912, 0.2895, 0.7894], ["B", 0.7495, 0.3741, 0.7783], ["B", 0.1177, 0.769, 0.9399], ["B", 0.1666, 0.1131, 0.6148], ["B", 0.484, 0.779, 0.8103], ["O", 0.4942, 0.7876, 0.782], ["B", 0.2591, 0.706, 0.7099], ["O", 0.0235, 0.5304, 0.605], ["B", 0.9104, 0.3186, 0.8032], ["B", 0.3115, 0.698, 0.9344], ["O", 0.4089, 0.4004, 0.6256], ["O", 0.6268, 0.4032, 0.8577], ["Ga", 0.2831, 0.3451, 0.7126], ["Ga", 0.1286, 0.0097, 0.7045], ["O", 0.377, 0.3765, 0.7437], ["O", 0.1913, 0.6997, 0.9381], ["B", 0.5067, 0.9274, 0.9416], ["B", 0.0157, 0.7098, 0.8933], ["B", 0.5832, 0.4518, 0.7781], ["O", 0.9921, 0.4321, 0.9633], ["B", 0.3946, 0.1793, 0.6804], ["O", 0.645, 0.8934, 0.6053], ["O", 0.6368, 0.0326, 0.9351], ["O", 0.1258, 0.293, 0.8847], ["O", 0.8575, 0.8461, 0.8786], ["B", 0.3563, 0.2799, 0.9129], ["O", 0.9178, 0.1817, 0.9646], ["O", 0.9193, 0.9687, 0.7854], ["B", 0.8032, 0.7013, 0.8751], ["B", 0.0338, 0.3395, 0.9543], ["O", 0.9221, 0.9178, 0.6695], ["O", 0.5791, 0.125, 0.6445], ["O", 0.6172, 0.3501, 0.7834], ["B", 0.1319, 0.1703, 0.8282], ["B", 0.3365, 0.7071, 0.6263], ["O", 0.2318, 0.3903, 0.7786], ["O", 0.3823, 0.682, 0.8254], ["O", 0.603, 0.2508, 0.6037], ["O", 0.4634, 0.11, 0.6865], ["O", 0.3435, 0.8143, 0.8582], ["O", 0.0435, 0.0322, 0.7323], ["O", 0.4732, 0.1577, 0.8673], ["B", 0.7743, 0.775, 0.9504], ["B", 0.5646, 0.1335, 0.6175], ["O", 0.4325, 0.8129, 0.9251], ["O", 0.8964, 0.6536, 0.6047], ["O", 0.2801, 0.1173, 0.6023], ["O", 0.1772, 0.3703, 0.9668], ["O", 0.7772, 0.7828, 0.9228], ["B", 0.0437, 0.7853, 0.7707], ["O", 0.7366, 0.7639, 0.6412], ["O", 0.0976, 0.2608, 0.7175], ["B", 0.0305, 0.1501, 0.7342], ["O", 0.4213, 0.2538, 0.6576], ["O", 0.7259, 0.99, 0.7724], ["O", 0.1455, 0.1132, 0.8044], ["O", 0.4405, 0.8222, 0.6388], ["O", 0.6027, 0.5399, 0.5992], ["O", 0.7989, 0.6848, 0.9635], ["O", 0.9413, 0.1466, 0.754], ["B", 0.4745, 0.8457, 0.6872], ["O", 0.2671, 0.9576, 0.8814], ["O", 0.8913, 0.0245, 0.909], ["B", 0.3541, 0.4035, 0.7693], ["B", 0.387, 0.6008, 0.6928], ["B", 0.9491, 0.8095, 0.6751], ["B", 0.3512, 0.0995, 0.881], ["B", 0.5925, 0.2669, 0.8569], ["O", 0.3912, 0.4823, 0.6887], ["O", 0.4332, 0.4885, 0.9657], ["O", 0.8157, 0.1417, 0.6041], ["O", 0.2279, 0.3055, 0.8321], ["O", 0.1842, 0.5529, 0.7587], ["O", 0.7455, 0.8736, 0.9633], ["O", 0.6799, 0.5739, 0.7654], ["O", 0.481, 0.319, 0.9252], ["B", 0.7648, 0.0206, 0.6171], ["B", 0.4904, 0.2783, 0.9512], ["O", 0.4971, 0.7335, 0.6867], ["O", 0.1242, 0.7162, 0.8792], ["O", 0.6142, 0.8951, 0.8172], ["O", 0.4425, 0.4376, 0.8748], ["O", 0.4611, 0.438, 0.7874], ["B", 0.0229, 0.6666, 0.6067], ["B", 0.5743, 0.4851, 0.8665], ["O", 0.6692, 0.6276, 0.8671], ["O", 0.8954, 0.2558, 0.828], ["O", 0.8873, 0.6482, 0.8808], ["O", 0.8407, 0.4903, 0.7635], ["O", 0.0291, 0.7578, 0.9193], ["B", 0.8426, 0.8834, 0.9037], ["B", 0.5522, 0.486, 0.6239], ["B", 0.3131, 0.4708, 0.9546], ["O", 0.3499, 0.8281, 0.697], ["O", 0.2763, 0.5751, 0.8666], ["B", 0.6253, 0.9014, 0.7888], ["O", 0.6413, 0.5205, 0.6455], ["O", 0.8569, 0.6755, 0.6672], ["O", 0.2978, 0.1702, 0.8953], ["O", 0.9178, 0.7311, 0.7575], ["B", 0.8122, 0.5979, 0.7611], ["O", 0.6201, 0.329, 0.9624], ["B", 0.8214, 0.8961, 0.6506], ["B", 0.3406, 0.2827, 0.6409], ["B", 0.5388, 0.0711, 0.67], ["O", 0.0693, 0.8456, 0.6886], ["B", 0.0539, 0.9988, 0.7905], ["O", 0.1184, 0.8369, 0.9628], ["B", 0.1501, 0.6525, 0.754], ["Ga", 0.2804, 0.4158, 0.8607], ["O", 0.8121, 0.0069, 0.6414], ["O", 0.3908, 0.7339, 0.5996], ["B", 0.1473, 0.3174, 0.9119], ["O", 0.0334, 0.0403, 0.6051], ["O", 0.1988, 0.1923, 0.6383], ["O", 0.217, 0.5957, 0.6342], ["O", 0.4425, 0.9273, 0.9654]]}, "structure_after_r2scan": {"lattice_angstrom": [[9.567, 5.524, 0.0], [-9.567, 5.524, 0.0], [0.0, 0.0, 49.431]], "sites_fractional": [["Ga", 0.9957, 0.4959, 0.5656], ["Ga", 0.1681, 0.8343, 0.5683], ["Ga", 0.0066, 0.0033, 0.5685], ["Ga", 0.1657, 0.3421, 0.5681], ["Ga", 0.337, 0.6701, 0.5639], ["Ga", 0.3282, 0.1641, 0.5672], ["Ga", 0.5078, 0.5026, 0.5676], ["Ga", 0.6675, 0.8379, 0.5667], ["Ga", 0.5004, 0.0018, 0.5646], ["Ga", 0.6575, 0.3205, 0.5698], ["Ga", 0.8331, 0.6636, 0.5702], ["Ga", 0.8315, 0.1622, 0.5675], ["N", 0.1657, 0.6639, 0.5538], ["N", 0.3321, 0.9978, 0.5541], ["N", 0.1667, 0.1758, 0.5546], ["N", 0.3396, 0.5024, 0.5549], ["N", 0.5039, 0.8373, 0.5526], ["N", 0.498, 0.3298, 0.5553], ["N", 0.6737, 0.6744, 0.5548], ["N", 0.8374, 0.999, 0.5549], ["N", 0.6685, 0.165, 0.5537], ["N", 0.8247, 0.4918, 0.5559], ["N", 0.001, 0.8333, 0.5553], ["N", 0.995, 0.3303, 0.5543], ["Ga", 0.1662, 0.6669, 0.5146], ["Ga", 0.3324, 0.9993, 0.5148], ["Ga", 0.1664, 0.168, 0.5154], ["Ga", 0.3343, 0.4993, 0.5151], ["Ga", 0.5014, 0.8344, 0.5138], ["Ga", 0.5, 0.3325, 0.5156], ["Ga", 0.6687, 0.6684, 0.5154], ["Ga", 0.8344, 0.9998, 0.5154], ["Ga", 0.6677, 0.1676, 0.5148], ["Ga", 0.8309, 0.4986, 0.5158], ["Ga", 0.9997, 0.8332, 0.5159], ["Ga", 0.9992, 0.3325, 0.5149], ["N", 0.0, 0.5, 0.5021], ["N", 0.1667, 0.8333, 0.5021], ["N", 0.0, 0.0, 0.5021], ["N", 0.1667, 0.3333, 0.5021], ["N", 0.3333, 0.6667, 0.5021], ["N", 0.3333, 0.1667, 0.5021], ["N", 0.5, 0.5, 0.5021], ["N", 0.6667, 0.8333, 0.5021], ["N", 0.5, 0.0, 0.5021], ["N", 0.6667, 0.3333, 0.5021], ["N", 0.8333, 0.6667, 0.5021], ["N", 0.8333, 0.1667, 0.5021], ["Ga", 0.0, 0.5, 0.4625], ["Ga", 0.1667, 0.8333, 0.4625], ["Ga", 0.0, 0.0, 0.4625], ["Ga", 0.1667, 0.3333, 0.4625], ["Ga", 0.3333, 0.6667, 0.4625], ["Ga", 0.3333, 0.1667, 0.4625], ["Ga", 0.5, 0.5, 0.4625], ["Ga", 0.6667, 0.8333, 0.4625], ["Ga", 0.5, 0.0, 0.4625], ["Ga", 0.6667, 0.3333, 0.4625], ["Ga", 0.8333, 0.6667, 0.4625], ["Ga", 0.8333, 0.1667, 0.4625], ["N", 0.1667, 0.6667, 0.4496], ["N", 0.3333, 1.0, 0.4496], ["N", 0.1667, 0.1667, 0.4496], ["N", 0.3333, 0.5, 0.4496], ["N", 0.5, 0.8333, 0.4496], ["N", 0.5, 0.3333, 0.4496], ["N", 0.6667, 0.6667, 0.4496], ["N", 0.8333, 1.0, 0.4496], ["N", 0.6667, 0.1667, 0.4496], ["N", 0.8333, 0.5, 0.4496], ["N", 0.0, 0.8333, 0.4496], ["N", 1.0, 0.3333, 0.4496], ["Ga", 0.1667, 0.6667, 0.41], ["Ga", 0.3333, 1.0, 0.41], ["Ga", 0.1667, 0.1667, 0.41], ["Ga", 0.3333, 0.5, 0.41], ["Ga", 0.5, 0.8333, 0.41], ["Ga", 0.5, 0.3333, 0.41], ["Ga", 0.6667, 0.6667, 0.41], ["Ga", 0.8333, 1.0, 0.41], ["Ga", 0.6667, 0.1667, 0.41], ["Ga", 0.8333, 0.5, 0.41], ["Ga", 0.0, 0.8333, 0.41], ["Ga", 1.0, 0.3333, 0.41], ["N", 0.0, 0.5, 0.397], ["N", 0.1667, 0.8333, 0.397], ["N", 0.0, 0.0, 0.397], ["N", 0.1667, 0.3333, 0.397], ["N", 0.3333, 0.6667, 0.397], ["N", 0.3333, 0.1667, 0.397], ["N", 0.5, 0.5, 0.397], ["N", 0.6667, 0.8333, 0.397], ["N", 0.5, 0.0, 0.397], ["N", 0.6667, 0.3333, 0.397], ["N", 0.8333, 0.6667, 0.397], ["N", 0.8333, 0.1667, 0.397], ["Ga", 0.0, 0.5, 0.3574], ["Ga", 0.1667, 0.8333, 0.3574], ["Ga", 0.0, 0.0, 0.3574], ["Ga", 0.1667, 0.3333, 0.3574], ["Ga", 0.3333, 0.6667, 0.3574], ["Ga", 0.3333, 0.1667, 0.3574], ["Ga", 0.5, 0.5, 0.3574], ["Ga", 0.6667, 0.8333, 0.3574], ["Ga", 0.5, 0.0, 0.3574], ["Ga", 0.6667, 0.3333, 0.3574], ["Ga", 0.8333, 0.6667, 0.3574], ["Ga", 0.8333, 0.1667, 0.3574], ["N", 0.1667, 0.6667, 0.3445], ["N", 0.3333, 1.0, 0.3445], ["N", 0.1667, 0.1667, 0.3445], ["N", 0.3333, 0.5, 0.3445], ["N", 0.5, 0.8333, 0.3445], ["N", 0.5, 0.3333, 0.3445], ["N", 0.6667, 0.6667, 0.3445], ["N", 0.8333, 1.0, 0.3445], ["N", 0.6667, 0.1667, 0.3445], ["N", 0.8333, 0.5, 0.3445], ["N", 0.0, 0.8333, 0.3445], ["N", 1.0, 0.3333, 0.3445], ["H", 0.3333, 1.0, 0.3239], ["H", 0.1667, 0.1667, 0.3239], ["H", 0.3333, 0.5, 0.3239], ["H", 0.5, 0.8333, 0.3239], ["H", 0.6667, 0.6667, 0.3239], ["H", 0.6667, 0.1667, 0.3239], ["H", 0.8333, 0.5, 0.3239], ["H", 0.0, 0.8333, 0.3239], ["H", 1.0, 0.3333, 0.3239], ["Ga", 0.9972, 0.4916, 0.9989], ["Ga", 0.1643, 0.829, 0.9977], ["Ga", 0.9994, 0.9989, 0.0063], ["Ga", 0.1653, 0.3342, 0.0042], ["Ga", 0.3312, 0.6587, 0.9976], ["Ga", 0.3395, 0.1672, 0.9984], ["Ga", 0.4889, 0.4931, 0.9996], ["Ga", 0.6726, 0.8331, 0.0002], ["Ga", 0.4954, 0.9957, 0.9988], ["Ga", 0.661, 0.3327, 0.998], ["Ga", 0.8273, 0.6636, 0.999], ["Ga", 0.8387, 0.1701, 0.0013], ["N", 0.1667, 0.6634, 0.0109], ["N", 0.3289, 0.9953, 0.0123], ["N", 0.1696, 0.1651, 0.0126], ["N", 0.3305, 0.5015, 0.015], ["N", 0.5008, 0.828, 0.0111], ["N", 0.4981, 0.3334, 0.0139], ["N", 0.6596, 0.6618, 0.0127], ["N", 0.8328, 0.0001, 0.0144], ["N", 0.6656, 0.1643, 0.0111], ["N", 0.832, 0.4988, 0.0113], ["N", 0.9971, 0.8298, 0.0128], ["N", 0.9982, 0.331, 0.0159], ["Ga", 0.1673, 0.6658, 0.0512], ["Ga", 0.3323, 0.9993, 0.0517], ["Ga", 0.1694, 0.1678, 0.053], ["Ga", 0.3344, 0.5021, 0.0533], ["Ga", 0.4993, 0.8317, 0.0515], ["Ga", 0.5, 0.3339, 0.0524], ["Ga", 0.665, 0.6652, 0.0521], ["Ga", 0.8318, 0.0002, 0.0537], ["Ga", 0.6659, 0.1667, 0.0516], ["Ga", 0.8329, 0.4994, 0.0514], ["Ga", 0.9997, 0.8307, 0.0527], ["Ga", 0.9994, 0.3337, 0.0538], ["N", 0.0, 0.5, 0.0655], ["N", 0.1667, 0.8333, 0.0655], ["N", 0.0, 0.0, 0.0655], ["N", 0.1667, 0.3333, 0.0655], ["N", 0.3333, 0.6667, 0.0655], ["N", 0.3333, 0.1667, 0.0655], ["N", 0.5, 0.5, 0.0655], ["N", 0.6667, 0.8333, 0.0655], ["N", 0.5, 0.0, 0.0655], ["N", 0.6667, 0.3333, 0.0655], ["N", 0.8333, 0.6667, 0.0655], ["N", 0.8333, 0.1667, 0.0655], ["Ga", 0.0, 0.5, 0.1051], ["Ga", 0.1667, 0.8333, 0.1051], ["Ga", 0.0, 0.0, 0.1051], ["Ga", 0.1667, 0.3333, 0.1051], ["Ga", 0.3333, 0.6667, 0.1051], ["Ga", 0.3333, 0.1667, 0.1051], ["Ga", 0.5, 0.5, 0.1051], ["Ga", 0.6667, 0.8333, 0.1051], ["Ga", 0.5, 0.0, 0.1051], ["Ga", 0.6667, 0.3333, 0.1051], ["Ga", 0.8333, 0.6667, 0.1051], ["Ga", 0.8333, 0.1667, 0.1051], ["N", 0.1667, 0.6667, 0.118], ["N", 0.3333, 1.0, 0.118], ["N", 0.1667, 0.1667, 0.118], ["N", 0.3333, 0.5, 0.118], ["N", 0.5, 0.8333, 0.118], ["N", 0.5, 0.3333, 0.118], ["N", 0.6667, 0.6667, 0.118], ["N", 0.8333, 1.0, 0.118], ["N", 0.6667, 0.1667, 0.118], ["N", 0.8333, 0.5, 0.118], ["N", 0.0, 0.8333, 0.118], ["N", 1.0, 0.3333, 0.118], ["Ga", 0.1667, 0.6667, 0.1576], ["Ga", 0.3333, 1.0, 0.1576], ["Ga", 0.1667, 0.1667, 0.1576], ["Ga", 0.3333, 0.5, 0.1576], ["Ga", 0.5, 0.8333, 0.1576], ["Ga", 0.5, 0.3333, 0.1576], ["Ga", 0.6667, 0.6667, 0.1576], ["Ga", 0.8333, 1.0, 0.1576], ["Ga", 0.6667, 0.1667, 0.1576], ["Ga", 0.8333, 0.5, 0.1576], ["Ga", 0.0, 0.8333, 0.1576], ["Ga", 1.0, 0.3333, 0.1576], ["N", 0.0, 0.5, 0.1706], ["N", 0.1667, 0.8333, 0.1706], ["N", 0.0, 0.0, 0.1706], ["N", 0.1667, 0.3333, 0.1706], ["N", 0.3333, 0.6667, 0.1706], ["N", 0.3333, 0.1667, 0.1706], ["N", 0.5, 0.5, 0.1706], ["N", 0.6667, 0.8333, 0.1706], ["N", 0.5, 0.0, 0.1706], ["N", 0.6667, 0.3333, 0.1706], ["N", 0.8333, 0.6667, 0.1706], ["N", 0.8333, 0.1667, 0.1706], ["Ga", 0.0, 0.5, 0.2102], ["Ga", 0.1667, 0.8333, 0.2102], ["Ga", 0.0, 0.0, 0.2102], ["Ga", 0.1667, 0.3333, 0.2102], ["Ga", 0.3333, 0.6667, 0.2102], ["Ga", 0.3333, 0.1667, 0.2102], ["Ga", 0.5, 0.5, 0.2102], ["Ga", 0.6667, 0.8333, 0.2102], ["Ga", 0.5, 0.0, 0.2102], ["Ga", 0.6667, 0.3333, 0.2102], ["Ga", 0.8333, 0.6667, 0.2102], ["Ga", 0.8333, 0.1667, 0.2102], ["N", 0.1667, 0.6667, 0.2231], ["N", 0.3333, 1.0, 0.2231], ["N", 0.1667, 0.1667, 0.2231], ["N", 0.3333, 0.5, 0.2231], ["N", 0.5, 0.8333, 0.2231], ["N", 0.5, 0.3333, 0.2231], ["N", 0.6667, 0.6667, 0.2231], ["N", 0.8333, 1.0, 0.2231], ["N", 0.6667, 0.1667, 0.2231], ["N", 0.8333, 0.5, 0.2231], ["N", 0.0, 0.8333, 0.2231], ["N", 1.0, 0.3333, 0.2231], ["H", 0.3333, 1.0, 0.2437], ["H", 0.1667, 0.1667, 0.2437], ["H", 0.3333, 0.5, 0.2437], ["H", 0.5, 0.8333, 0.2437], ["H", 0.6667, 0.6667, 0.2437], ["H", 0.6667, 0.1667, 0.2437], ["H", 0.8333, 0.5, 0.2437], ["H", 0.0, 0.8333, 0.2437], ["H", 1.0, 0.3333, 0.2437], ["O", 0.0852, 0.6904, 0.7839], ["O", 0.8171, 0.1592, 0.8734], ["O", 0.2938, 0.152, 0.6965], ["B", 0.1107, 0.4021, 0.7788], ["B", 0.7441, 0.6439, 0.6513], ["O", 0.3181, 0.6074, 0.9577], ["Ga", 0.9651, 0.1364, 0.8763], ["O", 0.5058, 0.9931, 0.6034], ["O", 0.306, 0.5956, 0.7208], ["B", 0.2336, 0.8155, 0.8769], ["O", 0.159, 0.4119, 0.602], ["O", 0.1484, 0.7815, 0.6044], ["O", 0.5799, 0.9605, 0.6808], ["O", 0.2235, 0.7283, 0.7456], ["O", 0.0219, 0.3144, 0.9279], ["O", 0.1047, 0.9107, 0.7894], ["O", 0.2733, 0.4074, 0.926], ["B", 0.134, 0.5036, 0.6142], ["B", 0.7843, 0.1994, 0.8501], ["Ga", 0.8093, 0.0449, 0.9404], ["B", 0.8598, 0.0095, 0.7695], ["B", 0.5104, 0.8672, 0.6129], ["O", 0.9727, 0.3307, 0.7859], ["O", 0.3674, 0.1801, 0.9622], ["O", 0.046, 0.0899, 0.8505], ["O", 0.6637, 0.2041, 0.8482], ["B", 0.3454, 0.6935, 0.8572], ["O", 0.731, 0.2462, 0.7939], ["B", 0.6993, 0.3466, 0.788], ["B", 0.1108, 0.743, 0.9387], ["B", 0.1662, 0.1025, 0.615], ["B", 0.4799, 0.7734, 0.8137], ["O", 0.476, 0.7837, 0.7856], ["B", 0.3105, 0.7188, 0.7274], ["O", 0.0249, 0.5289, 0.6052], ["B", 0.8619, 0.2746, 0.8025], ["B", 0.3272, 0.7087, 0.939], ["O", 0.4049, 0.3889, 0.6261], ["O", 0.6201, 0.3726, 0.8655], ["Ga", 0.2694, 0.3138, 0.712], ["Ga", 0.1386, 0.9873, 0.7055], ["O", 0.3511, 0.3308, 0.7441], ["O", 0.2114, 0.7103, 0.9313], ["B", 0.5191, 0.9318, 0.9427], ["B", 0.9963, 0.6845, 0.8932], ["B", 0.5395, 0.432, 0.7856], ["O", 0.9804, 0.4295, 0.9646], ["B", 0.3904, 0.1543, 0.6781], ["O", 0.65, 0.8889, 0.6056], ["O", 0.6472, 0.0383, 0.936], ["O", 0.1278, 0.299, 0.8889], ["O", 0.8311, 0.8261, 0.8781], ["B", 0.3991, 0.2946, 0.9055], ["O", 0.9118, 0.1787, 0.9663], ["O", 0.9372, 0.9906, 0.7883], ["B", 0.7821, 0.6826, 0.8763], ["B", 0.0189, 0.3329, 0.9564], ["O", 0.93, 0.9084, 0.6695], ["O", 0.5952, 0.1126, 0.6448], ["O", 0.565, 0.323, 0.7895], ["B", 0.1463, 0.1786, 0.8327], ["B", 0.3414, 0.7026, 0.6268], ["O", 0.1761, 0.3294, 0.7729], ["O", 0.3795, 0.6884, 0.8307], ["O", 0.6099, 0.245, 0.6046], ["O", 0.4434, 0.0692, 0.6827], ["O", 0.3433, 0.8114, 0.8658], ["O", 0.0527, 0.0011, 0.7341], ["O", 0.4538, 0.1254, 0.8716], ["B", 0.7717, 0.7695, 0.9506], ["B", 0.5739, 0.1272, 0.6183], ["O", 0.4561, 0.8054, 0.9291], ["O", 0.8963, 0.6508, 0.6044], ["O", 0.2802, 0.1102, 0.6019], ["O", 0.1603, 0.3593, 0.9677], ["O", 0.7679, 0.7717, 0.9229], ["B", 0.0276, 0.7743, 0.7823], ["O", 0.7359, 0.7581, 0.6424], ["O", 0.0818, 0.2098, 0.7128], ["B", 0.0186, 0.1059, 0.7314], ["O", 0.4255, 0.2397, 0.6566], ["O", 0.7169, 0.9467, 0.7719], ["O", 0.1598, 0.1212, 0.8091], ["O", 0.4461, 0.8173, 0.639], ["O", 0.5965, 0.5393, 0.6002], ["O", 0.7938, 0.6778, 0.9636], ["O", 0.9117, 0.0925, 0.7471], ["B", 0.4926, 0.8398, 0.6949], ["O", 0.2407, 0.9355, 0.8868], ["O", 0.8907, 0.0129, 0.9093], ["B", 0.311, 0.3588, 0.7681], ["B", 0.3911, 0.5918, 0.7004], ["B", 0.9532, 0.7968, 0.6746], ["B", 0.3323, 0.0749, 0.8858], ["B", 0.5772, 0.232, 0.8624], ["O", 0.3703, 0.4676, 0.6914], ["O", 0.4176, 0.4578, 0.9655], ["O", 0.8197, 0.1361, 0.6043], ["O", 0.2385, 0.3178, 0.8363], ["O", 0.1805, 0.5433, 0.7755], ["O", 0.7533, 0.8746, 0.9635], ["O", 0.649, 0.5653, 0.7809], ["O", 0.4939, 0.3311, 0.9249], ["B", 0.7714, 0.0157, 0.6176], ["B", 0.4917, 0.2789, 0.9511], ["O", 0.4938, 0.718, 0.6895], ["O", 0.1044, 0.698, 0.8776], ["O", 0.6218, 0.8706, 0.8187], ["O", 0.4322, 0.3961, 0.884], ["O", 0.4091, 0.4136, 0.7882], ["B", 0.0232, 0.6645, 0.6069], ["B", 0.5702, 0.4552, 0.8734], ["O", 0.6428, 0.5962, 0.8707], ["O", 0.8766, 0.24, 0.8285], ["O", 0.8682, 0.6318, 0.8808], ["O", 0.8065, 0.4782, 0.7813], ["O", 0.0078, 0.7172, 0.92], ["B", 0.8298, 0.8701, 0.9034], ["B", 0.5471, 0.4808, 0.6247], ["B", 0.3001, 0.4507, 0.954], ["O", 0.401, 0.8394, 0.7137], ["O", 0.3123, 0.5852, 0.874], ["B", 0.619, 0.8767, 0.7903], ["O", 0.6363, 0.5141, 0.6461], ["O", 0.8578, 0.6644, 0.6663], ["O", 0.2967, 0.1604, 0.8999], ["O", 0.8888, 0.7208, 0.776], ["B", 0.7825, 0.5879, 0.7791], ["O", 0.62, 0.3307, 0.9627], ["B", 0.8275, 0.89, 0.6513], ["B", 0.3415, 0.2693, 0.641], ["B", 0.5396, 0.0466, 0.6692], ["O", 0.0726, 0.8265, 0.6878], ["B", 0.0649, 0.0076, 0.7951], ["O", 0.1088, 0.7999, 0.9627], ["B", 0.1616, 0.6516, 0.7686], ["Ga", 0.2796, 0.4137, 0.8667], ["O", 0.8217, 0.0025, 0.6416], ["O", 0.3948, 0.7286, 0.5998], ["B", 0.1413, 0.3433, 0.9153], ["O", 0.0333, 0.0304, 0.605], ["O", 0.1993, 0.1779, 0.6389], ["O", 0.2195, 0.5938, 0.6344], ["O", 0.4455, 0.9407, 0.9641]]}, "definitions": "The barrier for holes is the channel's valence edge less the insulator's, and that for electrons is the insulator's conduction edge less the channel's. By our own rule, the glass's valence edge passes over one filled level for every 20 anions, which in oxides usually puts it 0.2 to 0.7 eV under the highest, and with nitrogen can put it further. Its conduction edge passes over up to as many empty levels that are spread over fewer than ten atoms.", "run_times": ["r²SCAN and HSE06 on the channel's crystal (4 atoms): 11 s on 16 vCPUs (Intel Xeon).", "melt, quench and vibrations of the glass with PET-MAD, 6 runs (130 atoms): 2,469 to 3,295 s each on 4 vCPUs (AMD EPYC).", "r²SCAN relaxation of the glass in the DFT code, 6 runs (130 atoms): 175 to 1,091 s each on 16 vCPUs (AMD EPYC, Intel Xeon).", "levels of the glass in the DFT code, once with HSE06 and twice with dielectric-dependent PBE0, 6 runs (130 atoms): 273 to 951 s each on 16 vCPUs (AMD EPYC, Intel Xeon).", "melt and quench of the insulator on the channel with PET-MAD, 10 runs (312 atoms): 1,441 to 2,166 s each on 16 vCPUs (AMD EPYC).", "r²SCAN relaxation of the stack in the DFT code, 10 runs (402 atoms): 450 to 1,571 s each on 16 vCPUs (AMD EPYC, Intel Xeon)."]}